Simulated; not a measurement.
{"formula": "Sr2Al7Si", "space_group": "P-4m2", "property": "Bader charges", "method": {"name": "r²SCAN, with Bader's analysis of the density", "program": "our DFT code", "known_error": "In our tests on over 100 crystals, our DFT code's and VASP's mean charges of an element differed by 0.01 e in the median, and by about 0.3 e at most, in perchlorates, where our DFT code's match a calculation with all the electrons."}, "notes": ["Sites are numbered by element in the order of the structure's list, and are given only where an element's atoms differ by 0.05 e or more.", "A Bader charge is not an oxidation state: in a salt it's usually smaller, and in an alloy it also counts how the atoms share the space.", "Our own script averages the atoms' charges, and gives any maximum of the density on a bond between two like atoms of a non-metal or metalloid to those atoms.", "Electrons between the atoms, as in an electride, count as an atom's unless the density has a maximum there."], "values": {"mean_charges_e": {"Sr": 1.35, "Al": -0.15, "Si": -1.65}, "charges_of_unlike_sites_e": {"Al1": -0.13, "Al2": -0.15, "Al3": -0.18, "Al4": 0.21, "Al5": -0.51}, "mean_basin_volumes_Å3": {"Sr": 19.7, "Al": 21.6, "Si": 29.7}}, "structure": {"cell": {"a": 4.498, "c": 10.876}, "sites": [["Sr", "2g", 0, 0.5, 0.2554], ["Al", "1a", 0, 0, 0], ["Al", "1b", 0.5, 0.5, 0], ["Al", "1c", 0.5, 0.5, 0.5], ["Al", "2g", 0, 0.5, 0.6243], ["Al", "2g", 0, 0.5, 0.8651], ["Si", "1d", 0, 0, 0.5]], "relaxed_in": "r²SCAN", "starting_structure": "a calculated one from the Alexandria database"}, "ground_state": {"method": "r²SCAN", "program": "our DFT code", "energy_above_hull_meV_per_atom": 58, "magnetic_order": "none"}, "run_times": {"this_property": ["Our DFT code, r²SCAN single point with Bader charges (10 atoms, 384 k-points): 28 s on 4 vCPUs (AMD EPYC)."]}}